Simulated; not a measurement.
{"formula": "SrLa2Mg", "space_group": "P4mm", "property": "orbital make-up of the electronic states", "method": {"name": "r²SCAN, with Löwdin's projections of the states", "program": "our DFT code", "known_error": "In our tests on 61 crystals, our DFT code and VASP agreed within 0.05 eV on a centre and 1 point on a share nine times in ten, but another choice of orbitals often changes a share by 10 to 60% of itself, and typically moves a centre by 0.1 eV, or by 0.3 for an early metal's d and 0.7 for a metal's p."}, "notes": ["Our DFT code projects the states on free atoms' orbitals, made orthogonal by Löwdin's method, and our own script averages over energy, so counts and shares are approximate.", "A shell's centre is the mean energy of the middle 80% of its filled states, over all its element's atoms, and its marks are the means around their 10% and 90% points. Its count includes its share of the bonds, so a formally empty shell has one too.", "Energies are from the Fermi level, and states are counted down to −12 eV, or −17 for La 5d. A shell may have gaps between its marks, so its centre is a mean and needn't be a level. Weight in a distant band can pull a mark far out, and the centre too.", "Densities of states are of both spins, and are converged to about 5%, except beside narrow peaks and in dips. Those at the Fermi level are averaged over about 0.1 eV, so beside a steep edge they take in its tail.", "The rest of the states lies in shells that aren't named, such as most elements' outer s, or in no orbital, as between the atoms. Most metals' empty p shells aren't projected on, so their neighbours' counts and shares take in part of that weight.", "The empty d shell of Sr is projected on for the shares, and not for the counts.", "The d shells of Sr and La are wide enough to take in part of the neighbours' states, so their weight in the filled states and at the Fermi level can be too high.", "The f shell of La is empty in the free atom, so its count is mixed in from other states, and its weight in the filled states and at the Fermi level depends much on the projection.", "The remaining notes are on the crystal's structure and ground state.", "r²SCAN can give a metal moments that are too large, or that the real one lacks, and can choose the wrong order."], "caution": "The crystal's structure or ground state is in some doubt; see the notes after the results.", "values": {"filled_shells": {"La 5d": {"electrons_per_atom": 2.5, "centre_eV": -0.88, "lower_mark_eV": -2.0, "upper_mark_eV": -0.2}, "La 4f": {"electrons_per_atom": 0.1, "centre_eV": -0.61, "lower_mark_eV": -1.4, "upper_mark_eV": -0.1}}, "states_at_the_fermi_level_per_eV_per_atom": 1.04, "mean_states_per_eV_per_atom_in_ranges_from_the_fermi_level": {"−1.5 to 0 eV": 1.12, "−0.3 to 0 eV": 1.01, "0 to 0.3 eV": 1.01, "0 to 1.5 eV": 1.47}, "shares_at_the_fermi_level_percent": {"La 5d": 54, "Sr 4d": 22, "La 4f": 5, "the rest": 19}, "states_at_the_fermi_level_per_eV_per_atom_of_its_element": {"Sr 4d": 0.92, "La 5d": 1.14, "La 4f": 0.097}}, "structure": {"cell": {"a": 3.925, "c": 9.953}, "sites": [["Sr", "1a", 0, 0, 0], ["La", "1a", 0, 0, 0.4417], ["La", "1b", 0.5, 0.5, 0.6808], ["Mg", "1b", 0.5, 0.5, 0.235]], "relaxed_in": "r²SCAN", "starting_structure": "a calculated one from the Alexandria database"}, "ground_state": {"method": "r²SCAN", "program": "our DFT code", "energy_above_hull_meV_per_atom": 72, "magnetic_order": "ferromagnetic", "kind_of_order_is_decided_in_this_method": false}, "notes_on_the_results": {"notes": ["Within 1.5 eV of the Fermi level the density of states, per eV and atom and averaged over about 0.1 eV, is highest (2.46) at the upper end of that range. Within 1.5 eV of the Fermi level it is lowest (0.67) at the lower end of that range.", "The remaining notes are on the crystal's structure and ground state.", "The magnetic order is undecided, since a rougher run with opposed spins, which are slight within the atomic spheres, ended near or below parallel spins and wasn't followed up."]}, "run_times": {"this_property": ["Our DFT code, r²SCAN single point with density of states, 2 runs (4 atoms, 324 k-points, 2,023-point k-mesh for the density of states, spin-polarised): 38 to 45 s each on 16 vCPUs (AMD EPYC).", "Of these, the runs added for the analysis of the shells (methods run: r²SCAN) used 12 vCPU-minutes.", "Of these, the runs added for the analysis of the Fermi level (methods run: r²SCAN) used 10 vCPU-minutes.", "A calculation may also rest on runs that weren't added for it."]}}